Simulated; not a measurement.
{"formula": "RbKPbF6", "space_group": "P-31c", "property": "orbital make-up of the electronic states", "method": {"name": "r²SCAN, with Löwdin's projections of the states", "program": "our DFT code", "known_error": "In our tests on 61 crystals, our DFT code and VASP agreed within 0.05 eV on a centre and 1 point on a share nine times in ten, but another choice of orbitals often changes a share by 10 to 60% of itself, and typically moves a centre by 0.1 eV, or by 0.3 for an early metal's d and 0.7 for a metal's p."}, "notes": ["Our DFT code projects the states on free atoms' orbitals, made orthogonal by Löwdin's method, and our own script averages over energy, so counts and shares are approximate.", "A shell's centre is the mean energy of the middle 80% of its filled states, over all its element's atoms, and its marks are the means around their 10% and 90% points. Its count includes its share of the bonds, so a formally empty shell has one too.", "What a shell has below the lowest energy that is counted, as in the 2s bands of N, O and F, is left out, so its count can be short.", "Energies are from the valence-band top, and states are counted down to −12 eV, or −17 for Rb 4p, K 3p and Pb 6s. A shell may have gaps between its marks, so its centre is a mean and needn't be a level. Weight in a distant band can pull a mark far out, and the centre too.", "The shares of the highest filled and the lowest empty state are means over any states that are degenerate with them. Those within 0.3 eV can differ, since a flatter band nearby can outweigh that state.", "The rest of the states lies in shells that aren't named, such as most elements' outer s, or in no orbital, as between the atoms. Most metals' empty p shells aren't projected on, so their neighbours' counts and shares take in part of that weight.", "These states are calculated without spin–orbit coupling, which would split Pb 6p and Rb 4p.", "The remaining notes are on the crystal's structure and ground state.", "The gap of a halide in r²SCAN is typically 25 to 35% too narrow, by our tests."], "structure": {"cell": {"a": 6.509, "c": 10.339}, "sites": [["Rb", "2b", 0, 0, 0], ["K", "2c", "1/3", "2/3", 0.25], ["Pb", "2d", "2/3", "1/3", 0.25], ["F", "12i", 0.0651, 0.4017, 0.6393]], "relaxed_in": "r²SCAN", "starting_structure": "a calculated one from the Alexandria database"}, "values": {"filled_shells": {"Rb 4p": {"electrons_per_atom": 6.0, "centre_eV": -6.14, "lower_mark_eV": -6.2, "upper_mark_eV": -5.9}, "K 3p": {"electrons_per_atom": 6.0, "centre_eV": -8.9, "lower_mark_eV": -8.9, "upper_mark_eV": -8.9}, "Pb 6s": {"electrons_per_atom": 0.8, "centre_eV": -5.22, "lower_mark_eV": -5.6, "upper_mark_eV": -5.1}, "Pb 6p": {"electrons_per_atom": 0.7, "centre_eV": -2.1, "lower_mark_eV": -2.2, "upper_mark_eV": -1.4}, "F 2p": {"electrons_per_atom": 5.6, "centre_eV": -0.68, "lower_mark_eV": -2.4, "upper_mark_eV": -0.1}}, "shares_within_0.3_eV_of_the_valence_band_top_percent": {"F 2p": 97, "the rest": 3}, "shares_within_0.3_eV_of_the_conduction_band_bottom_percent": {"Pb 6s": 39, "F 2p": 39, "the rest": 22}, "shares_of_the_highest_filled_state_percent": {"F 2p": 97, "the rest": 3}, "shares_of_the_lowest_empty_state_percent": {"F 2p": 35, "Pb 6s": 34, "the rest": 31}}, "ground_state": {"method": "r²SCAN", "program": "our DFT code", "energy_above_hull_meV_per_atom": 28, "magnetic_order": "none"}, "notes_on_the_results": {"notes": ["The highest energy at which Rb 4p holds most of the states is −6.08 eV, and the next band begins 0.75 eV above that. The highest energy at which K 3p holds most of the states is −8.88 eV, and the next band begins 2.60 eV above that."]}, "run_times": {"this_property": ["Our DFT code, r²SCAN single point with density of states (18 atoms, 75 k-points, 600-point k-mesh for the density of states): 28 s on 16 vCPUs (Intel Xeon)."]}}